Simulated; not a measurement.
{"formula": "KTl(BH4)2", "space_group": "R-3m", "property": "band gap", "method": {"name": "HSE06, without phonons or spin–orbit coupling, but for the values that name the coupling", "program": "dft", "known_error": "In our tests on 56 compounds of Tl, Pb or Bi, HSE06 without spin–orbit coupling missed the measured gap by 0.5 eV on average, and was usually too wide."}, "notes": ["The change that spin–orbit coupling makes to the gap is from HSE06 made self-consistent with it.", "In our tests on 16 gaps under 4 eV, HSE06 with the coupling was 0.2 eV narrower than measured on average, and it can be 1 eV narrower in an ionic crystal.", "Coordinates of k are in the reciprocal axes of the conventional cell."], "structure": {"cell": {"a": 4.803, "c": 22.448}, "sites": [["K", "3a", 0, 0, 0], ["Tl", "3b", 0, 0, 0.5], ["B", "6c", 0, 0, 0.2541], ["H", "6c", 0, 0, 0.3087], ["H", "18h", 0.1386, 0.8614, 0.7645]], "relaxed_in": "r²SCAN", "starting_structure": "a calculated one, made by putting other elements into a structure from the Materials Project or the Crystallography Open Database and relaxing it with the learned potential PET-OMat"}, "values": {"band_gap_eV": 5.37, "gap_type": "indirect", "valence_top_at": "zone-boundary point k = (0, 0, 1.5)", "conduction_bottom_at": "zone-boundary point k = (0, 0.5, 1)", "least_direct_gap_eV": 5.69, "least_direct_gap_at": "zone-boundary point k = (0, 0, 1.5)", "band_gap_with_spin_orbit_eV": 5.1, "least_direct_gap_with_spin_orbit_eV": 5.23}, "ground_state": {"method": "r²SCAN", "program": "dft", "energy_above_hull_meV_per_atom": 3, "band_gap_eV": 4.77, "band_gap_with_spin_orbit_eV": 4.48, "magnetic_order": "none"}, "run_times": {"this_property": ["HSE06 single point with band energies, 2 runs (12 atoms): 6 s (36 k-points, bands at 1 k-point) and 7 s (32 k-points, bands at 2 k-points) on 16 vCPUs (Intel Xeon).", "HSE06+SOC single point with band energies (12 atoms, 36 k-points, bands at 1 k-point): 29 s on 16 vCPUs (Intel Xeon).", "Together these used 11 vCPU-minutes."]}}